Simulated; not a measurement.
{"formula": "Y4N2Te3", "space_group": "Pnna", "property": "relaxed structure and formation energy", "method": {"name": "r²SCAN+rVV10", "program": "our DFT code"}, "notes": ["A learned potential took the relaxation's first steps, and DFT finished it. No distortion of lower symmetry was looked for, except any that an order of spins or orbitals brings, so the crystal may be unstable against one.", "The values with spin–orbit coupling rest on a further run, with no atom moved. All the others leave it out.", "The hull is built from a list of measured and predicted phases of these elements, in the same method. Most of those were relaxed by a learned potential and then loosely by DFT, which in a few left the potential's cell as it was.", "In our tests the cohesive energies of 22 transition metals missed by 0.4 eV per atom on average, and a compound carries its elements' errors in proportion.", "A label such as Y1 counts that element's sites, in the structure's order.", "The gap in r²SCAN+rVV10 is typically 20 to 30% too narrow, by our tests."], "values": {"formation_energy_eV_per_atom": -1.842, "energy_above_hull_meV_per_atom": 1, "cohesive_energy_eV_per_atom": 5.67, "band_gap_eV": 1.83, "gap_is_direct": false, "least_direct_gap_eV": 1.95, "density_g_per_cm3": 5.5, "volume_Å3_per_atom": 25.7, "magnetic_order": "none", "formation_energy_with_spin_orbit_eV_per_atom": -1.837, "band_gap_with_spin_orbit_eV": 1.74, "least_direct_gap_with_spin_orbit_eV": 1.87, "dimensions_of_bonding": 3, "is_polar": false, "nearest_neighbours_Å": {"Y–N": 2.22, "Y–Te": 3.06}, "neighbours": {"Y1": "2 N at 2.22 and 2.23 Å (85° apart), 4 Te at 3.07 to 3.30 Å and 1 Y at 3.27 Å [YN₂Te₄ octahedron, uneven bonds, angles 75 to 113°]", "Y2": "2 N at 2.22 and 2.25 Å (84° apart), 4 Te at 3.06 to 3.49 Å and 1 Y at 3.27 Å [distorted YN₂Te₄ trigonal prism; 1 more Te at 3.93 Å]", "N1": "4 Y at 2.22 Å", "N2": "4 Y (2 at 2.23 and 2 at 2.25 Å)", "Te1": "6 Y (2 at 3.13, 2 at 3.25 and 2 at 3.49 Å)", "Te2": "5 Y at 3.06 to 3.42 Å"}, "lowest_mixture_of_other_formulas": [{"formula": "Y3NTe3", "space_group": "P2_1/c", "share_of_atoms": 0.778, "formation_energy_eV_per_atom": -1.789, "structure_is_from": "the Materials Project"}, {"formula": "YN", "space_group": "Fm-3m", "share_of_atoms": 0.222, "formation_energy_eV_per_atom": -2.035, "structure_is_from": "the Materials Project"}], "energy_above_that_mixture_meV_per_atom": 1}, "structure": {"cell": {"a": 7.246, "b": 11.605, "c": 11.001}, "sites": [["Y", "8e", 0.0238, 0.091, 0.1773], ["Y", "8e", 0.1648, 0.6531, 0.1182], ["N", "4c", 0.25, 0, 0.2746], ["N", "4d", 0.1556, 0.25, 0.25], ["Te", "4c", 0.25, 0, 0.6087], ["Te", "8e", 0.13, 0.1614, 0.9178]], "relaxed_in": "r²SCAN+rVV10", "before_relaxation": {"source": "a guess, made by putting other elements into another crystal's structure, and relaxing or resizing it with learned potentials", "space_group": "Pnna", "cell": {"a": 7.292, "b": 11.632, "c": 11.031}, "sites": [["Y", "8e", 0.0253, 0.0919, 0.179], ["Y", "8e", 0.1615, 0.6524, 0.1194], ["N", "4c", 0.25, 0, 0.2748], ["N", "4d", 0.1581, 0.25, 0.25], ["Te", "4c", 0.25, 0, 0.6079], ["Te", "8e", 0.1318, 0.1607, 0.9182]]}}, "notes_on_the_results": {"notes": ["Through its 2 N and 4 Te, Y1 shares a face with 1 Y, edges with 5 Y, and corners with 10 Y (Y–N/Te–Y 106 to 155°). Through its 2 N and 4 Te, Y2 shares edges with 8 Y, and corners with 8 Y (Y–N/Te–Y 106 to 177°).", "The formation energy is relative to hcp Y (ferromagnetic in r²SCAN+rVV10, unlike the real metal; the moments lower that metal by about 40 meV per Y atom), N₂ molecules and trigonal Te.", "Only estimates put some other structures of this formula higher, so one may still be lower. They rest on stored DFT results in our DFT code's r²SCAN and VASP's r²SCAN+rVV10, shifted by a fit to the scale of our DFT code's r²SCAN+rVV10. Only the shift depends on structures that a learned potential relaxed. The nearest are in space groups P2_1/c and Pnma, and are estimated to lie about 5 and 10 meV per atom higher.", "The relaxed crystal is itself among the listed phases, one built by analogy with a form of Tb₄N₂Te₃.", "No moments survive from a start with parallel spins.", "The band gap is indirect, from Γ to a point near k = (0.27, 0.33, 0). At their nearest, the two edges' k-points lie 0.29 Å⁻¹ apart. The least direct gap lies at a point near k = (0.2, 0, 0). Here k is in the reciprocal axes of the conventional cell."], "on_the_method": {"known_error": "On compounds with a large volume per atom in our tests, it missed measured formation enthalpies by 0.06 eV per atom and volumes by 1.7% on average. Its competing phases and elements may have used any of our builds. Put on one zero, their energies agreed within 0.13 meV per atom in nine of ten, but about one magnetic run in fifty ended in another state."}}, "run_times": {"relaxation_and_ground_state": ["The learned potential PET-MAD, first guess at the structure, which DFT may not use (36 atoms): 12 s on 4 vCPUs (AMD EPYC).", "Our DFT code, r²SCAN+rVV10 single point, 2 runs (36 atoms): 13 s (12 k-points, spin-polarised) and 17 s (54 k-points) on 16 vCPUs (AMD EPYC).", "Our DFT code, r²SCAN+rVV10 single point (36 atoms, 12 k-points): 15 s on 4 vCPUs (AMD EPYC).", "Our DFT code, r²SCAN+rVV10 relaxation (36 atoms, 12 k-points, 5 steps): 16 s on 16 vCPUs (AMD EPYC).", "Our DFT code, r²SCAN+rVV10 single point with band energies, 3 runs (36 atoms, 12 k-points): from 22 s (bands at 25 k-points) to 34 s (bands at 46 k-points) on 16 vCPUs (AMD EPYC), summing to 81 s.", "Our DFT code, r²SCAN+rVV10+SOC single point with band energies (36 atoms, 12 k-points, bands at 14 k-points): 52 s on 16 vCPUs (AMD EPYC).", "Together these used 50 vCPU-minutes."]}}